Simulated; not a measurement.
{"series": "Responses to fields and strains: HfO2 with n Pb on cation sites and n anion vacancies, in a cell of 32 formula units, stress-free", "what_changes": "the number n", "about": "These values are gathered from the members' own records, and the series may have further members that aren't given here. A pair of members is compared in the methods that have both. The methods disagree on it if two put it in opposite orders, each by more than any stated margin, and it's otherwise too close to tell if one is within that margin. Signs are counted likewise. A percentage is null where the mean size is within the margin. Agreement between methods doesn't show that they're right.", "quantities": [{"quantity": "the polar phase's mean static permittivity", "methods_and_checks": ["DFT, for one domain at 0 K, from structures that the learned potential PET-MAD proposed. Each functional has its own relaxations. Against measurements, the static permittivity of stress-free cells in r²SCAN+rVV10 had errors of −31 to +145% (8 values) in HfO2 and its alloys and −11 to +27% (6 values) in ZrO2 and its alloys."], "members": [{"member": "n = 0 (Hf32O64)", "r²SCAN+rVV10": 20.9, "r²SCAN": 21.6, "PBEsol": 22.3, "LDA": 21.1, "HSE06": 20.8}, {"member": "n = 1 (Hf31PbO63)", "r²SCAN+rVV10": 21.5, "r²SCAN": 22.2, "PBEsol": 22.8, "LDA": 21.6, "HSE06": 21.4}, {"member": "n = 2 (Hf30Pb2O62)", "r²SCAN+rVV10": 21.9, "r²SCAN": 22.7, "PBEsol": 23.3, "LDA": 22.1, "HSE06": 22.0}, {"member": "n = 3 (Hf29Pb3O61)", "r²SCAN+rVV10": 23.1, "r²SCAN": 23.9, "PBEsol": 24.7, "LDA": 23.2, "HSE06": 23.3}], "agreement": {"margin": 0.2, "all methods": {"on_each_member's_sign": {"agree": 4, "disagree": 0}, "on_each_pair's_order": {"agree": 6, "disagree": 0}}, "r²SCAN against r²SCAN+rVV10": {"on_each_member's_sign": {"agree": 4, "disagree": 0}, "on_each_pair's_order": {"agree": 6, "disagree": 0}, "mean_difference": 0.75, "mean_absolute_difference_as_percent_of_the_mean_size": 3.4, "mean_absolute_difference_in_changes_between_members_as_percent_of_their_mean_size": 5.7}, "PBEsol against r²SCAN+rVV10": {"on_each_member's_sign": {"agree": 4, "disagree": 0}, "on_each_pair's_order": {"agree": 6, "disagree": 0}, "mean_difference": 1.43, "mean_absolute_difference_as_percent_of_the_mean_size": 6.5, "mean_absolute_difference_in_changes_between_members_as_percent_of_their_mean_size": 12.9}, "LDA against r²SCAN+rVV10": {"on_each_member's_sign": {"agree": 4, "disagree": 0}, "on_each_pair's_order": {"agree": 6, "disagree": 0}, "mean_difference": 0.15, "mean_absolute_difference_as_percent_of_the_mean_size": 0.7, "mean_absolute_difference_in_changes_between_members_as_percent_of_their_mean_size": 5.7}, "HSE06 against r²SCAN+rVV10": {"on_each_member's_sign": {"agree": 4, "disagree": 0}, "on_each_pair's_order": {"agree": 6, "disagree": 0}, "mean_difference": 0.025, "mean_absolute_difference_as_percent_of_the_mean_size": 0.6, "mean_absolute_difference_in_changes_between_members_as_percent_of_their_mean_size": 15.7}}}, {"quantity": "the polar phase's e33, in C/m²", "methods_and_checks": ["DFT, for one domain at 0 K, from structures that the learned potential PET-MAD proposed. Each functional has its own relaxations. Signs are for an axis along the polarisation, as counted from the fluorite structure. This quantity wasn't checked against measurements in HfO2 or ZrO2."], "members": [{"member": "n = 0 (Hf32O64)", "r²SCAN+rVV10": -1.4, "r²SCAN": -1.27, "PBEsol": -1.34, "LDA": -1.47, "HSE06": -1.3}, {"member": "n = 1 (Hf31PbO63)", "r²SCAN+rVV10": -1.33, "r²SCAN": -1.21, "PBEsol": -1.28, "LDA": -1.43, "HSE06": -1.22}, {"member": "n = 2 (Hf30Pb2O62)", "r²SCAN": -1.16, "PBEsol": -1.24, "LDA": -1.39, "HSE06": -1.17}, {"member": "n = 3 (Hf29Pb3O61)", "r²SCAN": -1.42, "PBEsol": -1.54, "LDA": -1.56, "HSE06": -1.45}]}, {"quantity": "the polar phase's d33 with its plane clamped, in pm/V", "methods_and_checks": ["DFT, for one domain at 0 K, from structures that the learned potential PET-MAD proposed. Each functional has its own relaxations. Signs are for an axis along the polarisation, as counted from the fluorite structure. This quantity wasn't checked against measurements in HfO2 or ZrO2."], "members": [{"member": "n = 0 (Hf32O64)", "r²SCAN+rVV10": -3.42, "r²SCAN": -3.1, "PBEsol": -3.42, "LDA": -3.64, "HSE06": -3.11}, {"member": "n = 1 (Hf31PbO63)", "r²SCAN+rVV10": -3.46, "r²SCAN": -3.11, "PBEsol": -3.47, "LDA": -3.74, "HSE06": -3.11}, {"member": "n = 2 (Hf30Pb2O62)", "r²SCAN": -3.23, "PBEsol": -3.64, "LDA": -3.94, "HSE06": -3.24}, {"member": "n = 3 (Hf29Pb3O61)", "r²SCAN": -4.3, "PBEsol": -4.95, "LDA": -4.76, "HSE06": -4.38}]}, {"quantity": "the tetragonal phase's mean static permittivity", "methods_and_checks": ["DFT, for one domain at 0 K, from structures that the learned potential PET-MAD proposed. Each functional has its own relaxations. Against measurements, the static permittivity of stress-free cells in r²SCAN+rVV10 had errors of −31 to +145% (8 values) in HfO2 and its alloys and −11 to +27% (6 values) in ZrO2 and its alloys."], "members": [{"member": "n = 0 (Hf32O64)", "r²SCAN+rVV10": 79.6, "r²SCAN": 122.1, "PBEsol": 85.4, "LDA": 56.2, "HSE06": 81.3}, {"member": "n = 1 (Hf31PbO63)", "note": "In every method the tetragonal cell has distorted with the cell's own period, and only 33 to 37% of the Hf and Zr that could have eight bonds keep them. That can halve its permittivity.", "r²SCAN+rVV10": 28.0, "r²SCAN": 30.1, "PBEsol": 29.8, "HSE06": 28.8}, {"member": "n = 2 (Hf30Pb2O62)", "note": "In every method the tetragonal cell has distorted with the cell's own period, and only 31 to 36% of the Hf and Zr that could have eight bonds keep them. That can halve its permittivity.", "r²SCAN+rVV10": 27.0, "r²SCAN": 29.0, "PBEsol": 28.7, "LDA": 27.3, "HSE06": 29.5}, {"member": "n = 3 (Hf29Pb3O61)", "note": "In every method the tetragonal cell has distorted with the cell's own period, and only 28 to 33% of the Hf and Zr that could have eight bonds keep them. That can halve its permittivity.", "r²SCAN+rVV10": 30.5, "r²SCAN": 28.6, "PBEsol": 29.7, "LDA": 28.5, "HSE06": 28.3}], "agreement": {"margin": 0.6, "all methods": {"on_each_member's_sign": {"agree": 4, "disagree": 0}, "on_each_pair's_order": {"agree": 3, "disagree": 3}}, "r²SCAN against r²SCAN+rVV10": {"on_each_member's_sign": {"agree": 4, "disagree": 0}, "on_each_pair's_order": {"agree": 4, "disagree": 1, "too_close_to_tell": 1}, "mean_difference": 11.2, "mean_absolute_difference_as_percent_of_the_mean_size": 29.4, "mean_absolute_difference_in_changes_between_members_as_percent_of_their_mean_size": 83.2}, "PBEsol against r²SCAN+rVV10": {"on_each_member's_sign": {"agree": 4, "disagree": 0}, "on_each_pair's_order": {"agree": 5, "disagree": 0, "too_close_to_tell": 1}, "mean_difference": 2.13, "mean_absolute_difference_as_percent_of_the_mean_size": 6.1, "mean_absolute_difference_in_changes_between_members_as_percent_of_their_mean_size": 12.4}, "HSE06 against r²SCAN+rVV10": {"on_each_member's_sign": {"agree": 4, "disagree": 0}, "on_each_pair's_order": {"agree": 3, "disagree": 2, "too_close_to_tell": 1}, "mean_difference": 0.7, "mean_absolute_difference_as_percent_of_the_mean_size": 4.4, "mean_absolute_difference_in_changes_between_members_as_percent_of_their_mean_size": 9.4}, "LDA against r²SCAN+rVV10": {"on_each_member's_sign": {"agree": 3, "disagree": 0}, "on_each_pair's_order": {"agree": 3, "disagree": 0}, "mean_difference": -8.37, "mean_absolute_difference_as_percent_of_the_mean_size": 18.7, "mean_absolute_difference_in_changes_between_members_as_percent_of_their_mean_size": 45.1}}}, {"quantity": "the monoclinic phase's mean static permittivity", "methods_and_checks": ["DFT, for one domain at 0 K, from structures that the learned potential PET-MAD proposed. Each functional has its own relaxations. Against measurements, the static permittivity of stress-free cells in r²SCAN+rVV10 had errors of −31 to +145% (8 values) in HfO2 and its alloys and −11 to +27% (6 values) in ZrO2 and its alloys."], "members": [{"member": "n = 0 (Hf32O64)", "r²SCAN+rVV10": 17.3, "r²SCAN": 17.6, "PBEsol": 18.2, "LDA": 17.5, "HSE06": 17.0}, {"member": "n = 1 (Hf31PbO63)", "r²SCAN+rVV10": 17.9, "r²SCAN": 18.3, "PBEsol": 18.9, "LDA": 18.1, "HSE06": 17.5}, {"member": "n = 2 (Hf30Pb2O62)", "r²SCAN+rVV10": 18.4, "r²SCAN": 18.8, "PBEsol": 19.4, "LDA": 18.6, "HSE06": 18.3}, {"member": "n = 3 (Hf29Pb3O61)", "r²SCAN+rVV10": 19.4, "r²SCAN": 19.8, "PBEsol": 20.4, "LDA": 19.6, "HSE06": 19.1}], "agreement": {"margin": 0.2, "all methods": {"on_each_member's_sign": {"agree": 4, "disagree": 0}, "on_each_pair's_order": {"agree": 6, "disagree": 0}}, "r²SCAN against r²SCAN+rVV10": {"on_each_member's_sign": {"agree": 4, "disagree": 0}, "on_each_pair's_order": {"agree": 6, "disagree": 0}, "mean_difference": 0.375, "mean_absolute_difference_as_percent_of_the_mean_size": 2.1, "mean_absolute_difference_in_changes_between_members_as_percent_of_their_mean_size": 4.4}, "PBEsol against r²SCAN+rVV10": {"on_each_member's_sign": {"agree": 4, "disagree": 0}, "on_each_pair's_order": {"agree": 6, "disagree": 0}, "mean_difference": 0.975, "mean_absolute_difference_as_percent_of_the_mean_size": 5.3, "mean_absolute_difference_in_changes_between_members_as_percent_of_their_mean_size": 4.4}, "LDA against r²SCAN+rVV10": {"on_each_member's_sign": {"agree": 4, "disagree": 0}, "on_each_pair's_order": {"agree": 6, "disagree": 0}, "mean_difference": 0.2, "mean_absolute_difference_as_percent_of_the_mean_size": 1.1, "mean_absolute_difference_in_changes_between_members_as_percent_of_their_mean_size": 0.0}, "HSE06 against r²SCAN+rVV10": {"on_each_member's_sign": {"agree": 4, "disagree": 0}, "on_each_pair's_order": {"agree": 6, "disagree": 0}, "mean_difference": -0.275, "mean_absolute_difference_in_changes_between_members_as_percent_of_their_mean_size": 13.2}}}]}